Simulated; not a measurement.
{"formula": "Zr3Bi", "space_group": "P4/mmm", "property": "magnetic ground state among collinear orders", "method": {"name": "r²SCAN", "program": "dft", "known_error": "On metals with no moment on V to Ni or in an f shell in our tests, it told rightly whether a magnet has a net moment or is an antiferromagnet in 4 of 7, gave moments to 7 of 18 that have no magnetic order, and made weak magnets' moments several times too large. Its competing phases and elements may have used any of our builds. Put on one zero, their energies agreed within 0.13 meV per atom in nine of ten, but about one magnetic run in fifty ended in another state."}, "notes": ["The moments are spins alone, and a site's is that within a sphere whose radius is about 0.4 of its atom's shortest bond.", "A label such as Zr1 counts that element's sites, in the structure's order.", "The values with spin–orbit coupling rest on a further run, with no atom moved and the spins started along c. All the others leave it out."], "caution": "Some of these results are doubtful; see the notes after them.", "values": {"magnetic_order": "antiferromagnetic", "kind_of_order_is_decided_in_this_method": false, "net_moment_μB_per_formula_unit": 0.0, "site_moments_μB": {"Zr1": [0.35, -0.35]}, "with_spin_orbit": {"sizes_of_spin_moments_μB": {"Zr": {"from": 0.0, "to": 0.34}}}, "without_it_on_the_same_k_points": {"sizes_of_spin_moments_μB": {"Zr": {"from": 0.0, "to": 0.34}}}, "list_of_orders": [{"order": "parallel spins", "energy_meV_per_magnetic_atom": 0}, {"order": "the ground state's order (spins opposed in none of the Zr1–Zr1 pairs at 4.20 Å and all at 4.68 Å)", "energy_meV_per_magnetic_atom": 3.6}, {"order": "spins opposed in all of the Zr1–Zr1 pairs at 4.20 Å and half at 4.68 Å (0.2 μB on Zr)", "energy_meV_per_magnetic_atom": 12.8}, {"order": "no moments", "energy_meV_per_magnetic_atom": 13.1}]}, "structure": {"cell": {"a": 4.632, "c": 4.29}, "sites": [["Zr", "1a", 0, 0, 0], ["Zr", "2e", 0, 0.5, 0.5], ["Bi", "1c", 0.5, 0.5, 0]], "relaxed_in": "r²SCAN", "starting_structure": "a calculated one from the Alexandria database"}, "ground_state": {"method": "r²SCAN", "program": "dft", "energy_above_hull_meV_per_atom": 76}, "notes_on_the_results": {"notes": ["By their coarse meshes of k-points, the list's energies can be several meV off.", "The crystal lies 76 meV per atom above another structure of this formula, one from the Materials Project in space group I-4.", "The magnetic order is undecided, since the lowest states are too close to rank with confidence. One of them has a net moment of 0.7 μB per formula unit, and the values are for another. Spins are parallel out to 4.29 Å, and opposed in all of the Zr1–Zr1 pairs at 4.63 Å and in all at 6.31 Å. The spins form alternating (110) layers, 3.3 Å apart. DFT often gives a metal weak moments that the real one lacks, so this one's may not be real.", "This is the lowest state found from seven collinear starts. The list's distances and energies, per magnetic atom, are from rougher runs with fewer k-points, on the structure relaxed from parallel spins. With the two compared states relaxed and with the full k-points, this state lies 1.1 meV per magnetic atom below parallel spins. The atoms that count as magnetic here are 1/3 of the Zr."]}}